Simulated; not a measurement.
{"formula": "SrVSi2O6", "space_group": "C2/c", "property": "orbital make-up of the electronic states", "method": {"name": "r²SCAN+U (U = 1 eV on V), with Löwdin's projections of the states", "program": "our DFT code", "known_error": "In our tests on eleven compounds of Cr to Ni, VASP's U, which acts on other orbitals than our DFT code's, gave the d states 1 to 9 points more of the valence edge, in one made the lowest empty state another band's, and moved the d states' centre up by up to 0.4 eV and the anion's p down by up to 0.6 in the five where those were compared, while another choice of orbitals often changes a share by 10 to 60% of itself."}, "notes": ["Our DFT code projects the states on free atoms' orbitals, made orthogonal by Löwdin's method, and our own script averages over energy, so counts and shares are approximate.", "A shell's centre is the mean energy of the middle 80% of its filled states, over all its element's atoms, and its marks are the means around their 10% and 90% points. Its count includes its share of the bonds, so a formally empty shell has one too.", "Energies are from the valence-band top, and states are counted down to −12 eV. A shell may have gaps between its marks, so its centre is a mean and needn't be a level. Weight in a distant band can pull a mark far out, and the centre too.", "The U lowers the filled states of the shell that it acts on and raises the empty ones, so these figures depend on its size.", "The shares of the highest filled and the lowest empty state are means over any states that are degenerate with them. Those within 0.3 eV can differ, since a flatter band nearby can outweigh that state.", "The empty d shell of Sr is projected on for the shares, and not for the counts.", "The d shell of Sr is wide enough to take in part of the neighbours' states, so its weight in the filled states can be too high.", "The remaining notes are on the crystal's structure and ground state.", "In our tests on oxides, the gap in r²SCAN with a U missed measured ones by 0.5 eV on average, and was about as often too wide as too narrow.", "r²SCAN+U can choose the wrong magnetic order, or give one to a crystal that really has none."], "caution": "Some of these results are doubtful; see the notes after them.", "structure": {"cell": {"a": 9.975, "b": 9.307, "c": 5.26, "beta": 103.8}, "sites": [["Sr", "4e", 0, 0.1969, 0.25], ["V", "4e", 0, 0.592, 0.25], ["Si", "8f", 0.2149, 0.0908, 0.782], ["O", "8f", 0.1196, 0.4176, 0.1471], ["O", "8f", 0.1437, 0.2424, 0.7042], ["O", "8f", 0.1536, 0.0156, 0.0197]], "relaxed_in": "r²SCAN+U (U = 1 eV on V)", "starting_structure": "a guess, made by putting other elements into another crystal's structure, and relaxing or resizing it with learned potentials"}, "values": {"filled_shells": {"V 3d": {"electrons_per_atom": 3.5, "centre_eV": -0.86, "lower_mark_eV": -5.8, "upper_mark_eV": 0.0}, "Si 3p": {"electrons_per_atom": 0.9, "centre_eV": -7.47, "lower_mark_eV": -10.1, "upper_mark_eV": -4.7}, "O 2p": {"electrons_per_atom": 5.2, "centre_eV": -5.72, "lower_mark_eV": -8.8, "upper_mark_eV": -3.8}}, "shares_within_0.3_eV_of_the_valence_band_top_percent": {"V 3d": 89, "O 2p": 8, "Sr 4d": 1, "Si 3p": 1, "the rest": 1}, "shares_within_0.3_eV_of_the_conduction_band_bottom_percent": {"O 2p": 3, "Sr 4d": 3, "V 3d": 1, "Si 3p": 1, "the rest": 92}, "shares_of_the_highest_filled_state_percent": {"V 3d": 89, "O 2p": 9, "Si 3p": 1, "the rest": 1}, "shares_of_the_lowest_empty_state_percent": {"Sr 4d": 3, "O 2p": 1, "V 3d": 1, "the rest": 95}}, "ground_state": {"method": "r²SCAN+U", "program": "our DFT code", "energy_above_hull_meV_per_atom": 0, "magnetic_order": "antiferromagnetic"}, "notes_on_the_results": {"notes": ["What a shell has below the lowest energy that is counted, as in the 2s bands of N, O and F, is left out, so its count can be short. That limit may run through a band here, so the marks and centres of Si 3p may depend on it.", "The rest of the states lies in shells that aren't named, such as most elements' outer s, or in no orbital, as between the atoms. At the conduction-band bottom it is so large that the named shells are a poor description. Most metals' empty p shells aren't projected on, so their neighbours' counts and shares take in part of that weight."]}, "run_times": {"this_property": ["Our DFT code, r²SCAN+U single point with density of states, 2 runs (20 atoms, 80 k-points, 891-point k-mesh for the density of states, spin-polarised): 2.1 to 2.6 min each on 16 vCPUs (AMD EPYC).", "Of these, the runs added for the analysis of the shells (methods run: r²SCAN+U) used 41 vCPU-minutes.", "Of these, the runs added for the analysis of the band edges (methods run: r²SCAN+U) used 34 vCPU-minutes.", "A calculation may also rest on runs that weren't added for it."]}}